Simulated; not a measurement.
{"formula": "Rh2IrZn", "space_group": "P4/mmm", "property": "relaxed structure and formation energy", "method": {"name": "r²SCAN", "program": "dft", "known_error": "On alloys and other crystals with few anions or none in our tests, it missed measured formation enthalpies by 0.05 eV per atom and volumes by 1.5% on average. Its competing phases and elements may have used any of our builds. Put on one zero, their energies agreed within 0.13 meV per atom in nine of ten, but about one magnetic run in fifty ended in another state."}, "notes": ["A learned potential took the relaxation's first steps, and DFT finished it. No distortion of lower symmetry was looked for, except any that an order of spins or orbitals brings, so the crystal may be unstable against one.", "The values with spin–orbit coupling rest on a further run, with no atom moved. All the others leave it out.", "The hull is built from a list of measured and predicted phases of these elements, in the same method. Most of those were relaxed by a learned potential and then loosely by DFT, which in a few left the potential's cell as it was.", "In our tests the cohesive energies of 22 transition metals missed by 0.4 eV per atom on average, and a compound carries its elements' errors in proportion.", "The states at the Fermi level are averaged over about 0.1 eV.", "The formation energy is relative to fcc Rh, fcc Ir and hcp Zn.", "Our list of phases has no other structure of this formula, so none was compared."], "structure": {"cell": {"a": 2.728, "c": 7.38}, "sites": [["Rh", "2g", 0, 0, 0.2509], ["Ir", "1c", 0.5, 0.5, 0], ["Zn", "1d", 0.5, 0.5, 0.5]], "relaxed_in": "r²SCAN", "before_relaxation": {"source": "a calculated one from the Alexandria database", "space_group": "P4/mmm", "cell": {"a": 2.761, "c": 7.434}, "sites": [["Rh", "2g", 0, 0, 0.2502], ["Ir", "1c", 0.5, 0.5, 0], ["Zn", "1d", 0.5, 0.5, 0.5]]}}, "values": {"formation_energy_eV_per_atom": -0.186, "energy_above_hull_meV_per_atom": 46, "cohesive_energy_eV_per_atom": 5.06, "band_gap_eV": 0.0, "states_at_fermi_level_per_eV_per_atom": 0.89, "unenhanced_sommerfeld_coefficient_mJ_per_K2_per_mol_of_atoms": 2.09, "density_g_per_cm3": 14.01, "volume_Å3_per_atom": 13.73, "magnetic_order": "none", "formation_energy_with_spin_orbit_eV_per_atom": -0.193, "band_gap_with_spin_orbit_eV": 0.0, "states_at_fermi_level_with_spin_orbit_per_eV_per_atom": 0.94, "dimensions_of_bonding": 3, "is_polar": false, "nearest_neighbours_Å": {"Rh–Zn": 2.66, "Rh–Ir": 2.67}, "neighbours": {"Rh": "4 Zn at 2.66 Å, 4 Ir at 2.67 Å and 4 Rh at 2.73 Å [cuboctahedron]", "Ir": "8 Rh at 2.67 Å and 4 Ir at 2.73 Å [cuboctahedron]", "Zn": "8 Rh at 2.66 Å and 4 Zn at 2.73 Å [cuboctahedron]"}, "shortest_distances_of_other_pairs_Å": {"Ir–Zn": 3.69}, "lowest_mixture_of_other_formulas": [{"formula": "RhZn", "space_group": "Pm-3m", "share_of_atoms": 0.5, "formation_energy_eV_per_atom": -0.436, "structure_is_from": "the Materials Project"}, {"formula": "Rh4Ir5", "space_group": "I4/mmm", "share_of_atoms": 0.375, "formation_energy_eV_per_atom": -0.028, "structure_is_from": "OQMD"}, {"formula": "Rh2Ir", "space_group": "Immm", "share_of_atoms": 0.125, "formation_energy_eV_per_atom": -0.025, "structure_is_from": "Alexandria"}], "energy_above_that_mixture_meV_per_atom": 46}, "notes_on_the_results": {"notes": ["No lower state came from starting with parallel or opposed spins."]}, "run_times": {"relaxation_and_ground_state": ["The learned potential PET-MAD, first guess at the structure, which DFT may not use (4 atoms): 15 s on 4 vCPUs (AMD EPYC).", "r²SCAN single point, 11 runs: from 5 s (4 atoms, 588 k-points, light settings) to 35 s (8 atoms, 400 k-points, spin-polarised, light settings) on 4 vCPUs, summing to 2.2 min.", "r²SCAN relaxation (4 atoms, 726 k-points, 5 steps): 13 s on 4 vCPUs (Intel Xeon).", "r²SCAN relaxation (4 atoms, 3,888 k-points, 5 steps): 12 s on 16 vCPUs (Intel Xeon).", "r²SCAN single point with band energies (4 atoms, 784 k-points, bands at 333 k-points): 17 s on 4 vCPUs (Intel Xeon).", "r²SCAN single point with density of states (4 atoms, 3,200 k-points): 27 s on 4 vCPUs (Intel Xeon).", "r²SCAN+SOC single point with density of states (4 atoms, 3,200 k-points): 15 s on 16 vCPUs (AMD EPYC).", "Together these used 21 vCPU-minutes."]}}